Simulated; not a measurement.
{"formula": "InV3O8", "space_group": "P1", "property": "surface energy and band edges", "of": {"face": "(1 1 0)", "terminations": ["O, with O at 0.42 Å and V at 0.62 Å beneath it as cut", "O, with O at 0.40 Å and In at 0.65 Å beneath it as cut"]}, "method": {"name": "r²SCAN+U (U = 1 eV on V) on a slab", "program": "dft"}, "notes": ["The cut breaks 7.3 V–O (1.98 to 2.16 Å) and 2.4 In–O (2.06 Å) bonds per nm², for the two new faces together.", "The slab's two sides differ, so its energy and stress are their means, and any pair of numbers is in the order of the terminations.", "With a U, the d or f electrons at a face may have several states, and no other was sought.", "The slab is bare and stoichiometric. A learned potential (PET-OMat) chose its cut.", "The remaining notes are on the crystal's structure and ground state.", "r²SCAN+U can choose the wrong magnetic order, or give one to a crystal that really has none.", "A U can give moments to a compound with one d electron that really has none, as it does the metal SrVO₃, and VO₂, whose ions really pair."], "caution": "Some of these results are doubtful; see the notes after them.", "values": {"mean_surface_energy_J_per_m2": null, "ionisation_energy_eV": null, "electron_affinity_eV": null}, "structure": {"cell": {"a": 3.83, "b": 6.372, "c": 6.669, "alpha": 73.95, "beta": 89.73, "gamma": 72.76}, "sites": [["In", "1a", 0, 0, 0], ["V", "1a", 0.6109, 0.7723, 0.4014], ["V", "1a", 0.6499, 0.596, 0.9682], ["V", "1a", 0.9169, 0.167, 0.4214], ["O", "1a", 0.0674, 0.8628, 0.3628], ["O", "1a", 0.1934, 0.6276, 0.997], ["O", "1a", 0.4476, 0.1055, 0.3828], ["O", "1a", 0.565, 0.8722, 0.0656], ["O", "1a", 0.6637, 0.6689, 0.7095], ["O", "1a", 0.7458, 0.5009, 0.3748], ["O", "1a", 0.8506, 0.304, 0.0768], ["O", "1a", 0.9428, 0.1143, 0.6791]], "relaxed_in": "r²SCAN+U (U = 1 eV on V)", "starting_structure": "a calculated one from the Alexandria database", "slab": {"atoms": 120, "thickness_A": 18.2, "surface_cell": {"a": 6.39, "b": 13.12, "gamma": 77.9}}}, "ground_state": {"method": "r²SCAN+U", "program": "dft", "energy_above_hull_meV_per_atom": 88, "magnetic_order": "ferromagnetic", "kind_of_order_is_decided_in_this_method": false}, "notes_on_the_results": {"notes": ["Those differ slightly, which adds to the error of any difference between the runs, and can by itself fail a check.", "As cut, the slab has an electric field inside, from a polar cut or from charge that passes between its sides, and it wasn't relaxed. Another termination of this face needn't have one. Such a field tilts a slab's levels, and makes its energy depend on its thickness. So its figures are unreliable, and none is given as a value.", "The remaining notes are on the crystal's structure and ground state.", "The crystal's relaxation began in space group Cm with 12 atoms in the primitive cell, and didn't keep that symmetry."], "on_the_method": {"known_error": "None applies, since it gives no value."}}, "run_times": {"this_property": ["The learned potential PET-OMat, first guess at the structure, which DFT may not use (24 atoms): 20 s on 4 vCPUs (AMD EPYC).", "The learned potential PET-OMat, screening and relaxations of candidate slabs, 6 runs: from 1.9 min (at most 96 atoms, 1 face) to 8.5 min (at most 96 atoms, 12 faces) on 16 vCPUs, summing to 26 min.", "r²SCAN+U single point, 21 runs (spin-polarised): from 15 s (24 atoms, 48 k-points) to 21 min (96 atoms, 56 k-points, cell with vacuum) on 16 vCPUs, summing to 77 min.", "r²SCAN+U single point, 2 runs (120 atoms, spin-polarised, cell with vacuum): 13 min (45 k-points) and 62 min (42 k-points) on 32 vCPUs.", "r²SCAN+U single point, 3 runs (spin-polarised, cell with vacuum): from 8.3 min (72 atoms, 9 k-points) to 86 min (120 atoms, 6 k-points) on 16 vCPUs (AMD EPYC), summing to 3.0 h.", "r²SCAN+U single point, 2 runs (spin-polarised, cell with vacuum): 45 min (72 atoms, 64 k-points) and 3.2 h (120 atoms, 42 k-points) on 32 vCPUs.", "r²SCAN+U relaxation in a fixed cell, 7 runs (spin-polarised): from 35 s (24 atoms, 42 k-points, 7 steps) to 8.4 min (72 atoms, 6 k-points, cell with vacuum, 27 steps) on 16 vCPUs (AMD EPYC), summing to 24 min.", "r²SCAN+U single point with band energies (72 atoms, 64 k-points, bands at 20 k-points, spin-polarised, cell with vacuum): 6.8 min on 16 vCPUs (AMD EPYC).", "r²SCAN+U single point with band energies (12 atoms, 64 k-points, bands at 1 k-point, spin-polarised): 23 s on 4 vCPUs (AMD EPYC).", "HSE06 single point with band energies (12 atoms, 64 k-points, bands at 2 k-points, spin-polarised): 53 s on 16 vCPUs (AMD EPYC).", "HSE06 single point (48 atoms, 9 k-points, spin-polarised, cell with vacuum): 68 min on 16 vCPUs (AMD EPYC).", "Together these used 268 vCPU-hours.", "These runs were for 6 cuts of its faces together."]}}